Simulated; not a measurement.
{"material": "bilayer CuTe₂I", "family": "bilayers of layered halides, oxides and other crystals", "design": {"layer": "CuTe2I"}, "joint": "bilayer CuTe₂I", "method": "Two layers in vacuum, at 0 K, with their atoms and lattice relaxed in r²SCAN+rVV10 (PAW, 500 eV, and 700 eV for the lattice). They are also pressed up to 1.2 Å closer and relaxed again, and the lower minimum is kept. Stiffnesses are those between the layers' centres of mass, with each plane of atoms free to move as a whole, and that for shear is the mean of two directions. The parted layers keep the joint's lattice. Where a crystal has two unlike gaps that alternate, only one is calculated. Band gaps are found on a k-mesh, where any spin–orbit shift is r²SCAN's, and any shift to HSE06 is interpolated from a mesh that may be coarser. Energies and forces have no spin–orbit coupling or dipole correction. No other stacking, magnetic order or charge-density wave is sought.", "check_against_measurements": {"summary": "The gap was compared with those of 43 bulk crystals (Crystallography Open Database), 36 of them with halogens outermost. On the 40 that gave a value it was 0.02 Å too wide on average, and 0.11 Å off in a change between two of them, against 1.0 Å for predicting none. Only three had gaps under 2 Å, which came out about 0.16 Å too narrow, and without them the error is 0.09 Å against 0.46. All but one had at most 8 atoms in a layer's cell, as only half of the list does. The comparison leaves out hydroxides, which are unchecked, and five layers with pnictogens outermost that had been compared earlier, one of which was 1.1 Å wider than its bulk crystal. The stiffnesses were compared with 13 crystals' each, nearly all from a bulk crystal's elastic constants or vibrations, which needn't be a bilayer's. A change in the shear stiffness was off by a factor of 2.3, against 2.7 for predicting none, and one in the normal stiffness by a factor of 2.6, which is no better than predicting none. Without that same pnictogen the factors are 1.5 and 1.9. The work of separation is unchecked.", "properties": {"gap between the layers": {"bar": "met", "least_change_taken_as_resolved": "0.35 Å"}}, "failed": {"normal stiffness": "an error in a change of 0.96 in the logarithm, against a bar of 0.25 and 0.88 for predicting no change"}}, "start": "The layers began as they lie in a measured crystal, of space group 14 (the Crystallography Open Database's entry 7223695; Zeitschrift für Naturforschung B 44, 990, 1989). Their gap began at 2.49 Å. Once relaxed, they were pressed 1.0 Å closer and relaxed again, which led to the same energy, within 0.002 J/m².", "spins": "The calculation has no spin polarisation, since parallel spins didn't lower the energy of one layer, as it began, by over 5 meV a cell.", "k_mesh": [11, 7], "values": {"normal_stiffness_GPa_per_nm": 50.2, "breathing_mode_per_cm": 29.2, "breathing_mode_share_of_rigid_motion": 0.91, "shear_stiffness_GPa_per_nm": 21.1, "shear_modes_per_cm": [15.4, 20.8], "gap_between_outermost_nuclei_angstrom": 2.546, "nearest_atoms": "I–Te", "nearest_distance_angstrom": 3.6, "work_of_separation_J_per_m2": 0.306, "rigid_pull_angstrom_and_J_per_m2": [[-0.3625, 0.052], [-0.1825, 0.0112], [-0.0025, 0.0], [0.1775, 0.0076], [0.3575, 0.0263], [0.5375, 0.0507], [0.7175, 0.0774], [0.8975, 0.104], [1.0775, 0.1294]], "one_layer_as_it_lies_in_the_joint": {"method": "HSE06 plus r²SCAN's spin–orbit shift", "band_gap_eV": 1.74}, "bilayer": {"method": "HSE06 plus r²SCAN's spin–orbit shift", "band_gap_eV": 1.51}}, "structure_before_relaxing": {"lattice_angstrom": [[4.914, 0.0, 0.0], [0.0, 8.665, 0.0], [0.0, 0.0, 25.92]], "symbols": ["Cu", "I", "I", "Te", "Te", "Cu", "Te", "Te", "Cu", "I", "Te", "Te", "I", "Cu", "Te", "Te"], "positions_angstrom": [[4.255, 0.211, 10.062], [3.004, 7.281, 11.713], [0.547, 7.227, 8.385], [1.093, 1.678, 11.263], [2.471, 1.637, 8.844], [1.798, 5.632, 10.036], [0.014, 4.206, 11.254], [3.55, 4.165, 8.834], [0.659, 2.81, 15.858], [1.91, 4.405, 14.207], [3.821, 1.343, 14.657], [2.443, 1.384, 17.076], [4.367, 4.459, 17.535], [3.116, 6.054, 15.884], [4.9, 7.48, 14.666], [1.364, 7.521, 17.086]], "layer": [0, 0, 0, 0, 0, 0, 0, 0, 1, 1, 1, 1, 1, 1, 1, 1]}, "structure": {"lattice_angstrom": [[5.1117, 0.015, 0.0], [0.0265, 8.553, 0.0], [0.0, 0.0, 25.92]], "symbols": ["Cu", "I", "I", "Te", "Te", "Cu", "Te", "Te", "Cu", "I", "Te", "Te", "I", "Cu", "Te", "Te"], "positions_angstrom": [[4.361, 0.212, 10.049], [3.059, 7.214, 11.688], [0.521, 7.176, 8.383], [0.965, 1.603, 11.279], [2.577, 1.625, 8.935], [1.76, 5.613, 10.051], [0.044, 4.195, 11.279], [3.546, 4.181, 8.948], [0.76, 2.785, 15.873], [2.088, 4.336, 14.234], [4.156, 1.394, 14.644], [2.544, 1.372, 16.988], [4.626, 4.374, 17.54], [3.388, 5.937, 15.871], [5.104, 7.355, 14.643], [1.602, 7.369, 16.975]], "layer": [0, 0, 0, 0, 0, 0, 0, 0, 1, 1, 1, 1, 1, 1, 1, 1]}, "run_times": ["r²SCAN+rVV10 single points, 2 runs (8 atoms): 32 to 56 s each on 16 vCPUs (AMD EPYC).", "r²SCAN+rVV10 relaxation of the lattice in the DFT code, 2 runs (16 atoms): 384 to 1,271 s each on 16 vCPUs (AMD EPYC).", "r²SCAN+rVV10 relaxation, 3 runs (8 to 16 atoms): 31 to 515 s each on 16 vCPUs (AMD EPYC, Intel Xeon).", "r²SCAN+rVV10 single points, 9 runs (16 atoms): 64 to 1,804 s each on 16 vCPUs (AMD EPYC, Intel Xeon).", "r²SCAN+rVV10 band edges, 4 runs (8 to 16 atoms): 18 to 66 s each on 16 vCPUs (AMD EPYC, Intel Xeon).", "r²SCAN spin–orbit band edges (8 atoms): 108 s on 16 vCPUs (AMD EPYC).", "HSE06 band edges, 2 runs (8 to 16 atoms): 203 to 1,480 s each on 16 vCPUs (AMD EPYC).", "r²SCAN spin–orbit band edges (16 atoms): 130 s on 60 vCPUs (AMD EPYC)."]}